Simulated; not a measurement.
{"material": "amorphous C₅₄Si₂₂N₁₄O₁₀ at 2.592 g/cm³", "nominal_atomic_percent": {"C": 54.0, "N": 14.0, "O": 10.0, "Si": 22.0}, "how_its_cells_were_made": "Learned potentials (NEPs) cooled 6 melts of about 100 atoms (starting temperature 4600 to 5000 K) at 10 to 160 K/ps, at the stated density. Of several coolings of each, the amorphous one of lowest energy was annealed by the learned potential PET-MAD. The amorphous ones were 4 from NEP89. VASP, in r²SCAN+rVV10 without spin, then relaxed each glass's atoms at 0 K. Springs hindered gas molecules from forming while it was hot, and O from bonding to C or H. The density is an input. So fast a quench leaves far more dangling bonds than a real film has, and the composition may really crystallise or unmix.", "cell": "Number 2 of 4. One cell's values scatter about the glass's.", "atoms_in_the_cell": {"C": 54, "N": 14, "O": 10, "Si": 22}, "structure": {"method": "A learned potential's quench, last relaxed in r²SCAN+rVV10 by our DFT code.", "cubic_cell_side_angstrom": 10.13, "positions_angstrom": {"C": [[4.98, 9.12, 3.18], [4.09, 7.09, 0.59], [4.28, 4.83, 3.52], [4.21, 3.45, 3.29], [4.66, 7.87, 8.49], [8.93, 7.77, 9.03], [1.29, 8.32, 2.2], [2.46, 6.82, 8.85], [7.04, 8.97, 0.31], [10.09, 7.22, 9.77], [3.88, 4.52, 1.29], [3.11, 6.23, 10.04], [4.11, 5.71, 4.62], [9.24, 0.14, 0.47], [9.52, 0.56, 9.17], [3.13, 4.86, 0.16], [7.44, 2.01, 8.95], [4.8, 7.99, 9.94], [5.67, 8.91, 0.57], [4.45, 6.8, 1.97], [1.06, 7.06, 8.67], [6.15, 9.49, 3.98], [9.29, 7.96, 7.65], [2.53, 8.92, 2.28], [7.96, 9.86, 0.97], [3.51, 7.25, 7.95], [4.14, 3.27, 1.85], [1.57, 9.94, 9.87], [0.76, 0.48, 8.92], [6.61, 1.43, 1.36], [4.4, 7.71, 5.63], [3.35, 9.64, 1.37], [7.53, 0.56, 2.15], [7.63, 8.25, 9.28], [4.85, 9.75, 1.69], [7.04, 8.42, 7.98], [7.23, 10.02, 3.39], [5.69, 8.36, 7.6], [5.12, 7.56, 3.11], [5.43, 8.5, 6.2], [8.57, 1.38, 8.42], [4.61, 7.02, 4.42], [8.09, 8.46, 7.01], [0.51, 7.62, 7.44], [2.76, 0.29, 0.3], [4.21, 2.03, 1.12], [3.36, 5.59, 5.8], [6.42, 9.0, 5.35], [3.4, 7.01, 6.47], [3.15, 1.71, 0.28], [7.77, 8.95, 5.77], [5.28, 1.11, 1.47], [7.37, 2.3, 0.35], [4.22, 5.49, 2.27]], "N": [[0.18, 5.7, 2.31], [8.83, 4.48, 0.14], [9.11, 3.2, 2.74], [2.53, 1.1, 4.05], [8.93, 7.83, 3.5], [9.85, 0.42, 3.94], [1.51, 3.15, 8.33], [1.58, 3.81, 4.08], [1.91, 9.16, 5.14], [9.31, 3.7, 6.75], [0.55, 1.36, 6.3], [9.86, 1.22, 1.21], [0.92, 3.45, 1.06], [1.03, 6.56, 4.78]], "O": [[6.7, 4.42, 1.82], [6.6, 3.66, 6.56], [6.24, 4.54, 9.16], [3.05, 1.05, 7.21], [5.28, 1.56, 5.75], [7.66, 5.52, 3.84], [7.96, 1.56, 5.71], [7.97, 6.65, 1.4], [6.74, 3.0, 4.0], [4.63, 2.9, 7.91]], "Si": [[3.99, 2.22, 6.55], [9.12, 2.04, 6.75], [1.12, 0.54, 4.92], [6.63, 2.44, 5.49], [9.15, 1.39, 2.74], [0.39, 7.13, 3.28], [9.34, 2.89, 0.79], [7.16, 4.1, 0.3], [9.38, 5.95, 0.84], [1.55, 1.51, 7.67], [6.22, 3.27, 8.1], [7.57, 4.06, 3.15], [3.15, 9.55, 3.88], [2.98, 2.7, 4.38], [0.63, 4.2, 7.25], [1.65, 5.04, 5.33], [2.12, 3.3, 9.97], [0.64, 4.08, 2.62], [1.63, 7.7, 5.93], [7.54, 6.93, 2.97], [0.54, 8.73, 0.63], [8.67, 9.34, 4.24]]}}, "density": {"method": "It's an input.", "g_per_cm3": 2.59}, "pressure": {"method": "The static pressure at that density, in r²SCAN+rVV10 by our DFT code.", "known_error": "It was within 1.5 GPa of VASP's in 19 films. It depends on the quench, and isn't a prediction of a deposited film's stress.", "gpa": 0.7}, "thermal_conductivity": {"method": "Calculated by the harmonic theory of Allen and Feldman, in r²SCAN+rVV10 without spin, by our plane-wave PAW DFT code. That relaxed the cell's atoms again at its volume, to 0.003 eV/Å, and found its force constants by perturbation theory, at 500 eV and the k-point (¼, ¼, ¼). They were interpolated to 4×4×4 wavevectors. The long-ranged forces of the Born charges are left out in this cell, where the filled and empty levels at that k-point, which may be a defect's, lie within 0.5 eV, and the levels there are smeared by 0.05 eV. A mode's diffusivity sums its couplings to the others by the heat flux, and we gave that sum's delta function a Gaussian's standard deviation of 2.2 meV, which is four spacings of the lower half of the modes. The modes have Bose–Einstein statistics, and the structure is frozen at every temperature. Anharmonicity, the long free paths of sound waves, any electrons' heat and a film's interfaces are left out.", "known_error": "It failed its check, and can read far too low. For 17 films of silicon nitride, silicon and carbon at room temperature, it gave a median 0.7 of the measured value, and 0.4 to 1.0 for eight in ten. It told them apart no better than one constant does. Hydrogenated silicon came out at a third of the measured value, and a bulk diamond-like carbon at under a tenth. Three carbon films read 0.8 to 1.5 at room temperature, and 0.4 to 0.9 at 100 K.", "cautions": ["Some of these results are doubtful; see the notes after them."], "at_300_k_w_per_m_k": 1.27, "along_x_y_and_z_at_300_k_w_per_m_k": [1.25, 1.05, 1.52], "by_temperature_w_per_m_k": {"100 K": 0.408, "150 K": 0.685, "200 K": 0.923, "250 K": 1.12, "300 K": 1.27, "400 K": 1.49, "500 K": 1.63, "600 K": 1.72}, "notes_on_the_results": {"cautions": ["In this cell, halving or doubling the Gaussian changes the value at 100 K by 14%."]}}, "notes_on_the_results": {"remarks": ["2 of the 6 melts ended with crystallites or stacked layers, and are left out."]}, "run_times": ["r²SCAN+rVV10 relaxation, perturbation theory and Allen–Feldman sums in our DFT code (100 atoms): 411 s on 16 vCPUs (AMD EPYC)."]}